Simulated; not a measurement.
{"formula": "CsZnI3", "space_group": "Cmc2_1", "property": "effective masses", "method": {"name": "r²SCAN+rVV10 without spin–orbit coupling or phonons, as the bare bands' conductivity masses, averaged over each edge's carriers at 300 K", "program": "The DFT code and BoltzTraP2 26.3.1", "known_error": "In our tests against HSE06 with spin–orbit coupling, r²SCAN's mean masses were 8% off for the electrons of 12 semiconductors and 13% off for the holes of nine, which were mostly too light."}, "notes": ["A carrier's mass is the harmonic mean over directions.", "The distance to the next band is the least at one k-point, among the states within 0.1 eV of the edge.", "Spin–orbit coupling on its heavy atoms can change the masses markedly.", "The remaining notes are on the crystal's structure and ground state.", "The gap of a halide in r²SCAN+rVV10 is typically 25 to 35% too narrow, by our tests.", "With spin–orbit coupling a gap in r²SCAN+rVV10 is usually too narrow, so it needn't be nearer the real one than the gap without."], "caution": "The crystal's structure or ground state is in some doubt; see the notes after the results.", "structure": {"cell": {"a": 8.385, "b": 14.44, "c": 6.89}, "sites": [["Cs", "4a", 0, 0.1269, 0], ["Zn", "4a", 0, 0.4275, 0.1219], ["I", "4a", 0, 0.3991, 0.5048], ["I", "8b", 0.2342, 0.1429, 0.5052]], "relaxed_in": "r²SCAN+rVV10", "starting_structure": "a calculated one from the Alexandria database"}, "values": {"electron_mass_mₑ": 0.41, "electron_masses_by_direction_mₑ": {"along a": 0.25, "along b": 0.42, "along c": 1.2}, "electron_density_of_states_mass_mₑ": 0.49, "effective_density_of_conduction_states_at_300_K_per_cm3": 8.6e+18, "conduction_bottom_at": "Γ", "distance_to_the_next_conduction_band_eV": 0.0, "hole_mass_mₑ": 1.7, "hole_masses_by_direction_mₑ": {"along a": 0.96, "along b": 2.0, "along c": 5.0}, "hole_density_of_states_mass_mₑ": 2.0, "effective_density_of_valence_states_at_300_K_per_cm3": 7e+19, "valence_top_at": "Γ", "distance_to_the_next_valence_band_eV": 0.0}, "ground_state": {"method": "r²SCAN+rVV10", "program": "dft", "energy_above_hull_meV_per_atom": 2, "magnetic_order": "none"}, "notes_on_the_results": {"notes": ["The remaining notes are on the crystal's structure and ground state.", "Learned potentials relaxed some other structures of this formula and put them higher, and DFT didn't calculate them, so one may still be lower."]}, "run_times": {"this_property": ["r²SCAN+rVV10 single point with band energies (10 atoms, 24 k-points, bands at 30 k-points): 29 s on 4 vCPUs (Intel Xeon).", "r²SCAN+rVV10 single point with band energies, 5 runs (10 atoms, 24 k-points): from 13 s (bands at 165 k-points) to 46 s (bands at 320 k-points) on 16 vCPUs, summing to 2.9 min.", "BoltzTraP2, band interpolation and Boltzmann transport (10 atoms, 8 bands, 536 irreducible k-points): 15 s on 4 vCPUs (AMD EPYC).", "Together these used 49 vCPU-minutes."]}}